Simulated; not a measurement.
{"formula": "Ni2Pt", "space_group": "Cmcm", "property": "Bader charges", "method": {"name": "r²SCAN, with Bader's analysis of the density", "program": "our DFT code", "known_error": "In our tests on over 100 crystals, our DFT code's and VASP's mean charges of an element differed by 0.01 e in the median, and by about 0.3 e at most, in perchlorates, where our DFT code's match a calculation with all the electrons."}, "notes": ["A Bader charge is not an oxidation state: in a salt it's usually smaller, and in an alloy it also counts how the atoms share the space.", "Our own script averages the atoms' charges, and gives any maximum of the density on a bond between two like atoms of a non-metal or metalloid to those atoms.", "Electrons between the atoms, as in an electride, count as an atom's unless the density has a maximum there.", "The values leave out spin–orbit coupling.", "The remaining notes are on the crystal's structure and ground state.", "r²SCAN can give a metal moments that are too large, or that the real one lacks, and can choose the wrong order."], "caution": "The crystal's structure or ground state is in some doubt; see the notes after the results.", "structure": {"cell": {"a": 7.707, "b": 4.457, "c": 4.312}, "sites": [["Ni", "8g", 0.1692, 0.1768, 0.25], ["Pt", "4c", 0, 0.6863, 0.25]], "relaxed_in": "r²SCAN", "starting_structure": "a calculated one from the Alexandria database"}, "values": {"mean_charges_e": {"Ni": 0.27, "Pt": -0.54}, "mean_basin_volumes_Å3": {"Ni": 10.3, "Pt": 16.5}}, "ground_state": {"method": "r²SCAN", "program": "our DFT code", "energy_above_hull_meV_per_atom": 60, "magnetic_order": "ferromagnetic"}, "notes_on_the_results": {"notes": ["The remaining notes are on the crystal's structure and ground state.", "Another structure of this formula, one from Alexandria in space group Cmcm too but with its atoms arranged differently, lies 53 meV per atom below the crystal."]}, "run_times": {"this_property": ["Our DFT code, r²SCAN single point with Bader charges (6 atoms, 1,152 k-points, spin-polarised): 5.3 min on 4 vCPUs (Intel Xeon)."]}}